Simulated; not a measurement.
{"material": "amorphous Al₆₈Ti₁₉Ba₁₃ oxide", "nominal_atomic_percent": {"Al": 26.88, "Ba": 5.14, "O": 60.47, "Ti": 7.51}, "how_its_cells_were_made": "The learned potential PET-MAD-S 1.6 cooled 6 melts of about 98 atoms (starting temperature 3000 to 3700 K) at 65 to 80 K/ps, with its pressure corrected to DFT's, to 45% of their starting temperature, and then to 300 K in a few ps. VASP, in r²SCAN+rVV10 without spin, then relaxed each glass's atoms and volume at 0 K. Springs kept the hot anions from pairing. So fast a quench leaves more disorder than a real glass has, and the composition may really crystallise or unmix.", "cell": "Number 4 of 6. One cell's values scatter about the glass's.", "atoms_in_the_cell": {"Al": 26, "Ba": 5, "O": 58, "Ti": 7}, "structure": {"method": "A learned potential's quench, last relaxed in r²SCAN+rVV10 by our DFT code.", "cubic_cell_side_angstrom": 10.597, "positions_angstrom": {"Al": [[5.31, 5.6, 1.64], [9.85, 0.25, 5.53], [6.78, 7.39, 6.76], [5.88, 4.15, 7.13], [3.8, 6.61, 6.74], [10.55, 3.98, 4.48], [2.6, 6.89, 1.09], [9.05, 8.57, 7.36], [7.74, 5.6, 5.06], [3.05, 9.69, 0.1], [0.09, 9.65, 9.81], [1.35, 7.54, 8.64], [6.59, 0.54, 2.79], [7.46, 3.14, 9.04], [9.5, 1.76, 3.18], [8.62, 9.0, 4.05], [10.16, 7.65, 1.54], [8.88, 2.47, 6.59], [4.46, 4.84, 9.44], [1.59, 4.86, 9.37], [7.13, 0.3, 7.64], [2.94, 5.03, 3.71], [5.48, 3.42, 3.83], [4.86, 1.5, 5.53], [7.81, 3.77, 2.44], [6.07, 8.03, 3.69]], "Ba": [[4.99, 1.8, 0.17], [3.5, 9.9, 7.36], [6.34, 8.42, 0.01], [1.53, 3.25, 1.56], [0.91, 7.38, 4.67]], "O": [[7.11, 4.32, 4.07], [10.06, 1.26, 1.49], [4.3, 5.17, 7.67], [4.91, 0.0, 2.22], [1.72, 9.49, 3.29], [9.95, 3.49, 7.51], [2.0, 4.06, 7.82], [6.07, 7.01, 2.32], [3.54, 0.43, 4.59], [5.05, 3.36, 5.78], [7.25, 0.08, 1.04], [3.25, 5.63, 5.35], [1.07, 6.93, 1.86], [7.79, 1.94, 2.58], [9.39, 7.82, 3.08], [7.39, 9.09, 7.74], [2.21, 6.54, 9.92], [5.74, 3.68, 8.95], [4.42, 10.15, 9.78], [9.43, 9.05, 5.7], [5.83, 1.67, 4.04], [1.42, 3.22, 5.39], [7.17, 1.3, 9.12], [9.66, 3.56, 2.97], [5.84, 3.92, 2.05], [2.36, 7.53, 7.19], [5.17, 5.98, 10.53], [0.22, 4.47, 10.44], [9.46, 5.14, 5.44], [4.4, 8.42, 4.1], [3.54, 5.76, 2.17], [1.2, 4.99, 3.68], [3.69, 3.47, 3.64], [10.41, 8.59, 8.42], [3.42, 8.46, 1.28], [7.39, 3.13, 7.18], [9.35, 7.06, 0.09], [8.68, 0.72, 6.82], [5.71, 0.53, 6.7], [8.18, 2.97, 0.08], [8.16, 5.2, 1.51], [5.1, 7.74, 6.95], [0.38, 5.99, 8.26], [8.26, 4.9, 8.99], [0.95, 0.26, 5.98], [7.0, 9.56, 3.6], [2.24, 0.41, 1.05], [1.81, 9.2, 9.53], [7.25, 7.39, 4.91], [3.07, 4.03, 10.15], [9.48, 10.59, 3.78], [1.0, 1.48, 3.41], [10.57, 9.3, 0.96], [9.63, 2.21, 5.04], [3.25, 1.89, 6.48], [9.62, 0.38, 9.62], [6.64, 5.58, 6.46], [8.53, 6.93, 7.2]], "Ti": [[9.14, 5.24, 0.03], [1.95, 1.4, 5.02], [8.54, 1.15, 0.28], [3.63, 9.69, 3.12], [2.93, 3.76, 6.42], [9.5, 5.23, 7.55], [0.82, 10.58, 2.12]]}}, "density": {"method": "The volume that VASP's r²SCAN+rVV10 gave after the learned potential's quench.", "known_error": "It was 4% from the measured density (root mean square) in 45 oxide glasses and dense films.", "g_per_cm3": 3.7}, "thermal_conductivity": {"method": "Calculated by the harmonic theory of Allen and Feldman, in r²SCAN+rVV10 without spin, by our plane-wave PAW DFT code. That relaxed the cell's atoms again at its volume, to 0.003 eV/Å, and found its force constants by perturbation theory, at 500 eV and Γ. They were interpolated to 4×4×4 wavevectors, with the long-ranged forces of the Born charges. A mode's diffusivity sums its couplings to the others by the heat flux, and we gave that sum's delta function a Gaussian's standard deviation of 1.4 meV, which is four spacings of the lower half of the modes. The modes have Bose–Einstein statistics, and the structure is frozen at every temperature. Anharmonicity, the long free paths of sound waves, any electrons' heat and a film's interfaces are left out.", "known_error": "It usually reads low, and it failed its check on films. For about 55 bulk oxide glasses at room temperature, it gave a median 0.8 of the measured value, and 0.65 to 1.1 for eight in ten. About a quarter of those were measured as diffusivities, which we multiplied by our own heat capacities. For 19 oxide and nitride films the median was 0.8 too, but that range was 0.5 to 1.6, and it predicted the changes between one laboratory's films no better than assuming none. In–Zn and In–Ga–Zn oxides read 0.45 to 0.75, and no oxide of Hf or Zr could be checked. Other temperatures are nearly unchecked, and the cold values can be much lower still, as Si₃N₄'s was at 100 K.", "at_300_k_w_per_m_k": 1.04, "along_x_y_and_z_at_300_k_w_per_m_k": [1.11, 1.03, 0.982], "by_temperature_w_per_m_k": {"100 K": 0.428, "150 K": 0.653, "200 K": 0.822, "250 K": 0.947, "300 K": 1.04, "400 K": 1.16, "500 K": 1.23, "600 K": 1.27}}, "dielectric_response": {"method": "Perturbation theory in r²SCAN+rVV10 by our DFT code, on a shifted 2×2×2 mesh, with the ions' part from the harmonic modes at Γ. One soft mode can dominate that part in a cell.", "known_error": "These weren't themselves checked against measurements. In 356 oxide cells both constants were a median 2% above those of a method in VASP, whose static constant erred by about 25% against measured oxides. That one was 1.6 to 1.8 times too high for five of nine films with much La or Zr, and only 0.4 to 0.6 of the four highest measured constants, those of Nb₂O₅, SrTa₂O₆, LaLuO₃ and a bismuth borate.", "electronic_dielectric_constant": 3.24, "static_dielectric_constant": 10.9, "mean_born_charges_e": {"Al": 2.81, "Ba": 2.71, "O": -1.99, "Ti": 4.08}}, "run_times": ["r²SCAN+rVV10 relaxation, perturbation theory with a field and Allen–Feldman sums in our DFT code (96 atoms): 373 s on 16 vCPUs (AMD EPYC)."]}